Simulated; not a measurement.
{"formula": "CdNiPuO6", "space_group": "C2/c", "property": "altermagnetism and spin splitting", "method": {"name": "r²SCAN+U (U = 2.4 eV on Ni and 1 eV on Pu)", "program": "dft", "known_error": "Its classing of a given order agreed with a second analysis for all 137 antiferromagnets in our tests, so it is as sure as the calculated order and structure."}, "notes": ["These values belong to the calculated collinear order, which may well not be the real one, and another order would have others.", "The values leave out spin–orbit coupling.", "The remaining notes are on the crystal's structure and ground state.", "The moments on plutonium are the spins alone, without the orbital moment, which opposes the spin and is usually as large or larger. The real moments on plutonium, and their order, may be quite different, or they may vanish.", "In our tests on oxides, the gap in r²SCAN with a U missed measured ones by 0.5 eV on average, and was about as often too wide as too narrow.", "r²SCAN+U can choose the wrong magnetic order, or give one to a crystal that really has none."], "values": {"is_altermagnet": false, "largest_spin_moment_within_a_sphere_μB": 1.26}, "structure": {"cell": {"a": 5.314, "b": 8.714, "c": 9.748, "beta": 91.53}, "sites": [["Cd", "4a", 0, 0, 0], ["Ni", "4e", 0, 0.3237, 0.25], ["Pu", "4e", 0, 0.6611, 0.25], ["O", "8f", 0.1339, 0.4862, 0.3616], ["O", "8f", 0.1664, 0.1847, 0.8638], ["O", "8f", 0.1666, 0.1736, 0.3566]], "relaxed_in": "r²SCAN+U (U = 2.4 eV on Ni and 1 eV on Pu)", "starting_structure": "a calculated one from the Alexandria database"}, "ground_state": {"method": "r²SCAN+U", "program": "dft", "energy_above_hull_meV_per_atom": 146, "magnetic_order": "antiferromagnetic"}, "notes_on_the_results": {"notes": ["In the calculated order, spins are parallel out to 2.94 Å, and opposed in all of the Ni–Pu pairs at 3.01 Å. The real crystal's pattern can be another.", "It isn't an altermagnet, since a translation takes one spin's atoms to the other's, which makes the two spins' bands the same at every k-point. None of the orders that were searched is one.", "The remaining notes are on the crystal's structure and ground state.", "The crystal's relaxation began in space group P-31c with 18 atoms in the primitive cell, and didn't keep that symmetry."]}}